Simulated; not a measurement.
{"formula": "Th6Cd23", "space_group": "Fm-3m", "property": "magnetic ground state among collinear orders", "method": {"name": "r²SCAN", "program": "dft", "known_error": "On metals with no moment on V to Ni or in an f shell in our tests, it told rightly whether a magnet has a net moment or is an antiferromagnet in 4 of 7, gave moments to 7 of 18 that have no magnetic order, and made weak magnets' moments several times too large. Its competing phases and elements may have used any of our builds. Put on one zero, their energies agreed within 0.13 meV per atom in nine of ten, but about one magnetic run in fifty ended in another state."}, "notes": ["The moments are spins alone, and a site's is that within a sphere whose radius is about 0.4 of its atom's shortest bond.", "The values leave out spin–orbit coupling."], "caution": "Some of these results are doubtful; see the notes after them.", "values": {"magnetic_order": "ferromagnetic", "kind_of_order_is_decided_in_this_method": true, "net_moment_μB_per_formula_unit": 2.13, "magnetisation_T": 0.036, "site_moments_μB": {"Th": 0.17}, "spin_polarisation_at_fermi_level_percent": -12, "list_of_orders": [{"order": "parallel spins", "energy_meV_per_magnetic_atom": 0}, {"order": "no moments", "energy_meV_per_magnetic_atom": 9.1}]}, "structure": {"cell": {"a": 14.019}, "sites": [["Th", "24e", 0.3063, 0, 0], ["Cd", "4a", 0, 0, 0], ["Cd", "24d", 0, 0.25, 0.25], ["Cd", "32f", 0.1203, 0.1203, 0.1203], ["Cd", "32f", 0.3315, 0.3315, 0.3315]], "relaxed_in": "r²SCAN", "starting_structure": "a calculated one from the Materials Project"}, "ground_state": {"method": "r²SCAN", "program": "dft", "energy_above_hull_meV_per_atom": 18}, "notes_on_the_results": {"notes": ["By their coarse meshes of k-points, the list's energies can be several meV off.", "The polarisation is averaged over about 0.1 eV, and is negative since it favours the minority spin.", "DFT often gives a metal weak moments that the real one lacks, so this one's may not be real.", "This is the lowest state found from ten collinear starts. The list's distances and energies, per Th, are from rougher runs with fewer k-points, on the structure relaxed from parallel spins. With the two compared states relaxed and with the full k-points, the best other state lies 8.8 meV per Th higher.", "Its states at the Fermi level have no value with spin–orbit coupling, since the ground state and the further runs with it and without it don't all have the same net moment, which may or may not be the coupling's doing."]}}